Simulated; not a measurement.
{"formula": "Sr2DyNbO6", "space_group": "P2_1/c", "property": "point defect", "of": {"defect": "Nb vacancy"}, "method": {"name": "r²SCAN supercell at one k-point, searched from several starting structures in PBEsol, relaxed in VASP, given its energies by single points in our DFT code, corrected for its size, and set against HSE06's band edges", "program": "VASP 6.6.1 for the supercells' structures, with our DFT code for their energies, our DFT code for the band edges and the permittivity, our DFT code for the search for higher spins, and pydefect 0.10.1 for the correction", "known_error": "This sort of defect wasn't checked systematically, but donors' levels deeper than 0.1 eV were 0.4 eV from measured ones on average, and anion vacancies' 0.6 eV; formation energies were 0.5 eV off for Schottky and Frenkel pairs, nearly all in halides, and a like calculation of neutral oxygen vacancies was 0.8 eV off. All those tests but the oxygen vacancies' had VASP's energies for the supercells, and not our DFT code's. For those energies the cells weren't relaxed again in our DFT code, which would usually change the energies only slightly. A capture's relaxation and emission peak are more sensitive to that."}, "notes": ["Charges from +3 to −5 were calculated, in a supercell of 80 atoms whose images lie 11.6 Å apart. There, at one mean-value k-point, away from Γ, VASP relaxed 82 defect structures with PBEsol, and then, with r²SCAN, the best at each charge that the defect held. A relaxation stops, often at its first step in the second functional, once it is predicted to gain under 4 meV more in the first or 8 meV in the second, and that gain is counted. One that runs out of steps may have up to 50 meV left. The size correction (after Kumagai and Oba) uses a static permittivity of 29 to 35 by axis.", "Aligned by the mean electrostatic potential, HSE06's valence-band top lies 0.75 eV below r²SCAN's, and its conduction-band bottom 0.32 eV above r²SCAN's, whose gap is 3.80 eV with the supercell's settings. The 4f electrons of Dy are held in the core, so any band edge, level or trapping that they would bring is left out. Unless it is said below, a deep level stays put while those edges move, so its depth changes by that edge's shift.", "The remaining notes are on the crystal's structure and ground state.", "Dy is calculated as trivalent, with its 4f electrons held in the core, so their moment and levels are left out. Its PAW file is pslibrary's, regenerated with an added f projector that was set by agreement with VASP.", "The gap in r²SCAN is usually too narrow, but the 4f levels that are left out, above all Pr's and Tb's, can really lie inside a wide gap, and make the real one narrower still."], "caution": "Some of these results are doubtful; see the notes after them.", "structure": {"cell": {"a": 5.806, "b": 5.887, "c": 10.067, "beta": 125.01}, "sites": [["Sr", "4e", 0.2583, 0.0375, 0.7496], ["Dy", "2a", 0, 0, 0], ["Nb", "2d", 0.5, 0, 0.5], ["O", "4e", 0.1837, 0.0243, 0.2654], ["O", "4e", 0.2676, 0.6968, 0.0416], ["O", "4e", 0.351, 0.2253, 0.0453]], "relaxed_in": "r²SCAN", "starting_structure": "a calculated one from the Open Quantum Materials Database"}, "values": {"host_band_gap_eV": 4.87, "stable_charges": null, "transition_levels": [{"charges": "+3/+2", "above_valence_band_eV": null, "below_conduction_band_eV": null}, {"charges": "+2/+1", "above_valence_band_eV": null, "below_conduction_band_eV": null}, {"charges": "+1/0", "above_valence_band_eV": null, "below_conduction_band_eV": null}, {"charges": "0/-1", "above_valence_band_eV": 1.97, "below_conduction_band_eV": 2.9}, {"charges": "-1/-3", "above_valence_band_eV": null, "below_conduction_band_eV": null}, {"charges": "-3/-5", "above_valence_band_eV": null, "below_conduction_band_eV": null}], "formation_energy_with_fermi_level_at_valence_band_top_eV": {"+3": null, "+2": 3.94, "+1": 5.6, "0": 7.31, "-1": 9.28, "-2": null, "-3": null, "-5": null}, "formation_energy_with_fermi_level_in_mid_gap_eV": null, "growth_for_these_energies": {"favours_the_defect": "most", "chemical_potentials_from_elements_at_0_K_eV": {"Nb": -9.5}, "in_equilibrium_with": ["O₂ gas at 1000 K and 1 bar", "solid SrO from the Materials Project", "solid SrDy₂O₄ from the Materials Project"]}, "opposite_growth": {"chemical_potentials_from_elements_at_0_K_eV": {"Nb": 0.0}, "in_equilibrium_with": ["elemental Nb"], "adds_to_formation_energy_eV": 9.5}, "unpaired_electrons": {"+3": 2, "+2": 1, "+1": 2, "0": 1, "-1": null, "-3": null, "-5": null}}, "ground_state": {"method": "r²SCAN", "program": "our DFT code", "energy_above_hull_meV_per_atom": 0, "magnetic_order_without_4f_moments": "none"}, "notes_on_the_results": {"notes": ["The formation energies and levels are from single points in our DFT code with r²SCAN, at the same k-point, on the structures that VASP relaxed: the perfect cell's and the defect's at charges of +3, +2, +1, 0, −1, −2, −3, −4 and −5, and also as the trapped hole distorts it. The elements' energies are our DFT code's too, as the chemical potentials are. The structures, the spins, the orbitals that decide which states count and the relaxation that follows a capture are VASP's. So are r²SCAN's own gap and band edges above, and the energy by which the perfect crystal traps a carrier, which therefore compares only roughly with the energies here. Our DFT code holds the 4f electrons of Dy in the core too, with an f projector that was set by agreement with VASP.", "At a charge of −5, its 6 nearest O (at first 2.00 Å away) move about 0.25 Å outwards. At a charge of −3, one Sr atom nearby moves 1.1 Å towards the site, and then has 4 O at 2.36 to 2.58 Å, while 2 other Sr atoms move 0.6 to 0.8 Å towards the site, and two O have formed a bond of 1.50 Å. At a charge of −1, one O atom nearby moves 1.7 Å, and then has 2 O at 1.47 Å. At a charge of 0, with one unpaired electron and 78% of the atoms' spin on two O, one O atom nearby moves 1.1 Å, and then has 1 O at 1.37 Å, while 3 other O atoms move 0.6 to 1.0 Å, and 4 atoms have between them formed 2 O–O bonds of 1.37 to 1.49 Å. At a charge of +1, with two unpaired electrons and 79% of the atoms' spin on four O, one O atom nearby moves 1.1 Å, and then has 1 O at 1.36 Å, while 3 other O atoms move 0.6 to 0.9 Å, and 4 atoms have between them formed 2 O–O bonds of 1.36 Å.", "Where a closed shell's last filled and first empty orbitals lay close in energy and were at least partly localised, our DFT code relaxed it in r²SCAN both without spin and as a triplet. For the charge of +3, where they lay 0.22 eV apart, the triplet was then relaxed in VASP too, and there it lies 0.40 eV lower than the closed shell, and so takes its place. For the charge of +1, where they lay 0.14 eV apart, the triplet was then relaxed in VASP too, and there it lies 0.69 eV lower than the closed shell, and so takes its place. No state with opposed spins and no net moment was sought.", "At a charge of −3 or above, the vacancy's holes can bond the anions around it in many ways. So further starting structures brought those anions together, or moved one towards the empty site. The most promising new structures, if any, were also relaxed in r²SCAN, and count where it finds them clearly lower. A still lower one isn't ruled out. At a charge of −5 the correction for the cell's size is 2.7 eV. It takes the charge as a point, and hasn't been tested here at so high a charge, so what rests on that state is less sure than usual.", "This method gives each carrier all of its band edge's move from r²SCAN to HSE06, or none of it, though a carrier may really take a part. Carriers that several atoms near the defect share are given none, which may leave the calculated state too low at a charge of +3, +2, +1, 0 and −2. So the energy at a charge of +3 turns on that, and isn't settled. That leaves the list of stable charges and the levels (+3/+2), (+2/+1) and (+1/0) unsettled.", "With the Fermi level at the conduction-band bottom, Dy on Nb's site and a distant vacancy of Dy together seem to cost less, so there this vacancy may turn into such a pair.", "These numbers aren't settled, and are only for information. With the Fermi level at the valence-band top, the formation energy came out at 2.73 eV at a charge of +3. Counted from the valence-band top, the runs put the level (+3/+2) at 1.21 eV, the level (+2/+1) at 1.66 eV and the level (+1/0) at 1.71 eV.", "O₂ is taken as no richer than at 1000 K and 1 bar, and all else is at 0 K. With the Fermi level near enough to the conduction-band bottom its energy is below zero, so it would form until it had pushed the Fermi level back.", "The size correction reaches 2.7 eV, so the energy at a charge of −5 is less sure. The charge +1 is stable by only 0.03 eV, which is within this method's error, so it may not be stable at all. Its structure at a charge of +3 and +2 isn't described here, and may differ by bonds that are broken or made. Each charge's spin was chosen at a k-point that splits degenerate levels, and in PBEsol unless another came close there or a triplet was run as above, so a higher one may be the true one. Only the nearest neighbours are listed, so longer bonds may be left out. In such a compound of Nb, HSE06's gap may be too wide as well as too narrow, and the levels' depths err with it. The edges' error also passes into the formation energies of charged states, and of those with a shallow or localised carrier.", "Separate calculations, on this crystal or similar ones, suggest that, at a charge of −1, −2, −3, −4 or −5, the vacancy may have a lower structure than this search found, in which an atom of another element has left its own site for the empty one. So the values that this is estimated to change most aren't given, and others may be off by some tenths of an eV. The other values and notes are for the structures that were found, which may persist behind a barrier that wasn't calculated.", "At some charges this defect may be lower with a carrier that traps itself beside it, since such a trap wasn't sought at every charge. So the values that this is likeliest to change aren't given, and the others are for the structures that were found."]}, "run_times": {"this_property": ["Our DFT code, r²SCAN single point (20 atoms, 36 k-points): 15 s on 4 vCPUs (AMD EPYC).", "Our DFT code, HSE06 single point with band energies (20 atoms, 24 k-points, bands at 5 k-points): 1.9 min on 16 vCPUs (AMD EPYC).", "Our DFT code, r²SCAN single point with band energies (20 atoms, 64 k-points, bands at 4 k-points): 21 s on 4 vCPUs (AMD EPYC).", "Our DFT code, r²SCAN DFPT Γ-point phonons, permittivity and Born charges with their ground state (20 atoms, 36 k-points, 144-point k-mesh for the field's response in a reduced basis): 8.5 min on 16 vCPUs (AMD EPYC).", "pydefect, finite-size charge corrections, 106 runs: 1 to 5 s each on 4 vCPUs, summing to 4.7 min.", "Our DFT code, r²SCAN relaxation of a supercell's atoms, to compare its spins, 4 runs (79 atoms, 1 k-point): from 89 s (3 steps) to 11 min (spin-polarised, 11 steps) on 4 vCPUs (Intel Xeon), summing to 21 min.", "Our DFT code, r²SCAN single point, 11 runs (1 k-point): from 7 s (79 atoms, charged cell) to 49 s (79 atoms, spin-polarised, charged cell) on 16 vCPUs (Intel Xeon), summing to 4.7 min.", "Our DFT code, r²SCAN single point with band energies (20 atoms, 64 k-points, bands at 14 k-points): 9 s on 16 vCPUs (Intel Xeon).", "Its runs, timed or not, include those on the perfect crystal, and any on an element, but not those behind its hull of competing phases."]}}